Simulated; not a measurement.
{"fragment": "Mo(C6H6)", "formula": "MoC6H6", "abbreviations": {"C6H6": "benzene, C6H6"}, "face": "hexagonal MoSi₂(10-11)", "about": "Part of a network of reactions for the thermal atomic layer deposition of MoSi2 on itself. The slab was cut from the crystal at rev-vdW-DF2's lattice (a = 4.612, c = 6.600 Å), and is 6.8 Å thick, with its lowest 45% of atoms held and Si outermost. In rev-vdW-DF2 it had the lowest surface energy, by only 0.7%, of 24 endings of 6 low-index faces that aren't polar, each in its smallest cell, at chemical potentials midway between those of the film's equilibria with its two neighbouring solids. In rev-vdW-DF2's tests of this slab with Cl, CO and an adatom, a finer k-mesh than the energies' moved an energy of adsorption by up to 0.02 eV (1.5%), a wider cell (where the site was the same) by 0.02 eV (1.3%), and more held layers by 0.03 eV (2.0%), where the percentages are of those energies' mean size. The solid MoSi2 of a cycle's reactions is the usual form, against which this one's static energy is +0.028 eV an atom in rev-vdW-DF2. The film is taken to be this form of the crystal, though it may grow in another, or be amorphous.", "method": "Plane-wave PAW DFT. rev-vdW-DF2 made the structures and vibrations, from starts that learned potentials proposed, and r²SCAN+rVV10, optB88-vdW and RPBE are single points on those structures. optB88-vdW is close kin to rev-vdW-DF2, so their agreement shows little, and RPBE has no dispersion, so it binds large fragments too weakly. A star marks what is adsorbed. Each fragment is alone in its cell on a clean face, where a film that grows is crowded and rough. Energies are electronic, with no zero-point energy unless they say so. The slab is Mo18Si42, with its lowest 27 atoms held, in a cell of 1.07 nm² by 22.5 Å, with a dipole correction. Its k-mesh is 2×2 shifted for structures and 3×3 for energies, which are extrapolated from a Gaussian smearing of 0.2 eV. Each energy had a search for lower electronic states. rev-vdW-DF2's also tested for a magnet, and the other methods have spin only where it found one. Free molecules and solids were relaxed in rev-vdW-DF2 too, in cells and meshes of their own, and each method has one cutoff for them and the slab. Atoms count as bonded within 1.22 times the sum of their covalent radii plus 0.1 Å, and hollows of different stacking aren't told apart. Wavenumbers are with the slab held still, so by the reduced mass the stretch of a bond to one of its atoms is too low, by up to about half where that atom is much the lighter.", "search": "The learned potential PET-MAD relaxed 112 starts, which were made by docking it at random sites. It then tried 96 changes to the lowest. Another learned potential relaxed 144 more starts. DFT relaxed 3 of the proposed structures.", "known_errors": ["Against 9 binding energies of H, O and small molecules on Ru, Rh and Ir, derived from measurements, the mean absolute error was 0.33 eV (29% of the mean size) in rev-vdW-DF2, 0.49 (43%) in r²SCAN+rVV10, 0.33 (29%) in optB88-vdW and 0.29 (25%) in RPBE. In rev-vdW-DF2, all of them were too strong. RPBE's error is mostly that of NH₃ and two alkanes, which it binds too weakly or not at all. In rev-vdW-DF2, 7 differences between them of over 0.2 eV (0.61 on average) were 25% off, and 100% had the right sign. So rev-vdW-DF2 missed our pass mark (0.2 eV and 25%, with differences under 50% off and 85% right in sign). Trends between faces are barely tested. No measured case had a halogen, a precursor or a large ligand, or was on Mo or a compound.", "In all 26 whole reactions that were checked against tabulated enthalpies (of metal halides, carbonyls and RuO₄), all four methods put the way from the gaseous precursor to the film too far uphill, by a mean 1.6 to 1.9 eV a molecule (47% to 57% of the mean size). Their spread doesn't show this error, and how it's shared among the steps is unknown.", "A random 75 early fragments were searched again, about three times as hard and from another seed. In rev-vdW-DF2 that found a state over 0.1 eV lower (3% of a mean formation energy) in 6 of them, by at most 0.8 eV. The larger ones among them had had about 50 to 65 starts on PET-MAD, where later ones have 112."], "first_starts_that_became_something_else_on_PET-MAD": {"MoH(cyclo[CCHCHCHCHCH])*": 1}, "formation_energy_eV": {"reaction": "Mo(solid) + 6 CH4(g) → Mo(C6H6)* + 9 H2(g)", "rev-vdW-DF2": 4.99, "r²SCAN+rVV10": 5.65, "optB88-vdW": 4.99, "RPBE": 6.53, "range": "1.54 eV, 28% of their mean size (0.66 eV without RPBE)", "signs": "agree"}, "in_rev-vdW-DF2": {"bonded": "Mo to 1 Mo and 4 Si", "bonds_to_the_slab_Å": {"Mo1–Si(s)": [2.48, 2.54, 2.57, 2.57], "Mo1–Mo(s)": [3.02]}, "own_bonds_Å": {"Mo1–C2": 2.32, "Mo1–C4": 2.33, "C2–C4": 1.41, "Mo1–C6": 2.31, "C4–C6": 1.43, "Mo1–C8": 2.33, "C6–C8": 1.42, "Mo1–C10": 2.35, "C8–C10": 1.43, "Mo1–C12": 2.32, "C2–C12": 1.43, "C10–C12": 1.41}, "bader_charge_e": 0.36, "bader_charges_e": {"Mo1": 0.63, "C2": -0.11, "C4": -0.1, "C6": -0.11, "C8": -0.11, "C10": -0.1, "C12": -0.11}, "work_function_eV": {"clean": 5.07, "with_it": 4.13}, "d_band_centre_of_the_bonded_atoms_when_clean_eV": -0.28, "largest_move_of_a_slab_atom_Å": 0.2, "wavenumbers_cm-1": "47 65 76 129 151 180 312 328 342 400 423 584 594 612 759 816 848 876 903 929 955 986 992 994 1122 1127 1130 1311 1371 1414 1417 1465 1473 3083 3087 3093 3097 3103 3116", "poses_and_their_eV_above_it_on_the_structures_mesh": [["Mo to 1 Mo and 4 Si", 0.0], ["Mo to 2 Mo and 3 Si", 0.31]], "structure_Å": "Mo1 0.00 0.00 1.03; C2 -1.07 -0.84 2.91; H3 -1.69 -1.74 2.95; C4 -1.67 0.40 2.60; H5 -2.74 0.46 2.42; C6 -0.86 1.58 2.48; H7 -1.31 2.53 2.20; C8 0.53 1.49 2.75; H9 1.15 2.38 2.66; C10 1.12 0.24 3.08; H11 2.20 0.18 3.23; C12 0.34 -0.94 3.12; H13 0.80 -1.90 3.32; Mo(s) 0.19 1.30 -1.69; Si(s) 1.18 -1.09 -0.94; Si(s) -1.95 0.06 -0.50; Si(s) 2.09 1.11 0.03; Si(s) -0.78 -2.24 0.03"}, "run_times": ["a search for a fragment's poses with the learned potential PET-MAD (73 atoms): 594 s on 16 vCPUs (AMD EPYC).", "relaxations with a learned potential, and not DFT (73 atoms): 25 s on one shared H100.", "rev-vdW-DF2 relaxation of a slab, 4 runs (60 to 73 atoms): 35 to 326 s each on 16 vCPUs (AMD EPYC, Intel Xeon).", "rev-vdW-DF2 single point on a slab, with a search for lower electronic states, 3 runs (60 to 73 atoms): 17 to 202 s each on 16 vCPUs (AMD EPYC).", "r²SCAN+rVV10 single point on a slab, with a search for lower electronic states, 2 runs (60 to 73 atoms): 61 to 127 s each on 16 vCPUs (AMD EPYC).", "optB88-vdW single point on a slab, with a search for lower electronic states, 2 runs (60 to 73 atoms): 27 to 101 s each on 16 vCPUs (AMD EPYC, Intel Xeon).", "RPBE single point on a slab, with a search for lower electronic states, 2 runs (60 to 73 atoms): 34 s each on 16 vCPUs (Intel Xeon).", "rev-vdW-DF2 force constants of an adsorbate by finite differences in the DFT code, 3 runs (73 atoms): 225 to 629 s each on 16 vCPUs (AMD EPYC, Intel Xeon)."]}